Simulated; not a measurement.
{"material": "HfMo₂ on AlGaAs₂(110)", "family": "metallic compounds on III–V and II–VI semiconductors", "design": {"semiconductor": "AlGaAs2", "face": "(110)", "contact": "HfMo2"}, "name": "HfMo₂ on AlGaAs₂(110)", "semiconductor": "AlGaAs2", "semiconductor_face": "(110)", "contact": "HfMo2", "contact_structure": "relaxed from COD 1522747", "contact_space_group": "Fd-3m", "spin": "none, so any magnetic order is left out", "terminating_element": null, "segregated_element": null, "method": "Periodic cells of alternating semiconductor and contact, each with two interfaces and its own orientation of the contact, which takes the strain. The learned potential PET-MAD chose each cell's endings and arrangement. Our DFT code then relaxed all but the semiconductor's middle in r²SCAN (PAW, 480 eV). A barrier joins r²SCAN's Fermi level to the bulk's HSE06 band edges through the electrostatic potential in that middle, with spin–orbit coupling in the valence edge. It and the interface energy are means of the cell's two interfaces. The interface energy is against the bulk semiconductor and the strained contact, whose strain energy is the learned potential's, at the chemical potentials given, which are in the middle of any range that is left free, and against the pure element for any added atoms. That with no reservoir has each cell at the potentials that favour it least, of those that the two crystals allow with the difference between the two mixed elements held as given. A relaxation has settled once its forces are under 0.12 eV/Å and the next step promises under 0.03 eV, or once they are under 0.35 eV/Å and two steps have gained under 0.03 eV.", "check_against_measurements": {"summary": "This method failed its comparison with measurements on such contacts. Against 47 published barriers of cleanly laid contacts on III–V crystals, nearly all pure metals and two on an antimony-covered face, it was 0.30 eV off (root mean square), and 0.19 eV too low on average. The difference between two contacts on one crystal was 0.22 eV off, which is worse than the 0.17 eV of predicting none, though the difference between two semiconductors under one metal did beat that. These compounds, the ordered alloys and interface energies are unchecked. So these values are this method's, and aren't known to be a real contact's.", "properties": {}}, "notes": ["arsenic's chemical potential is against its layers as r²SCAN relaxed them, which lie much further apart than in grey arsenic", "every interface is clean and at 0 K; the search lets the outer 3 to 4 Å of each crystal mix, which for a reactive metal can take up most or all of the contact, as that may be only 11 Å thick", "the search is short and can miss the lowest arrangement, and the barriers have no image lowering or band bending", "the k-mesh is shifted to leave out the zone's centre, so states at a band's very edge aren't sampled; a negative barrier means that the Fermi level lies in the band, and its size is rough", "VASP supplied the band edges' small steps from the k-mesh to the true extrema, and the spin–orbit shift", "the two mixed elements' chemical potentials differ as the energies of formation of AlAs and GaAs do, or as nearly as the contact allows", "AlGaAs₂ is an ordered crystal, which stands for the alloy with equal parts", "a parent compound's calculated gap is 0.2 to 0.4 eV too narrow, so this crystal's is probably narrower than the real alloy's"], "caution": "Some of these results are doubtful; see the notes after them.", "electron_barrier_eV": 0.66, "hole_barrier_eV": 1.07, "hse06_band_gap_eV": 1.74, "interface_energy_J_per_m2": 0.53, "interface_energy_with_no_reservoir_J_per_m2": 0.78, "values_are": "means over the cells", "cells_without_a_result": 0, "barrier_standard_error_eV": 0.08, "barrier_standard_error_is": "from the 0.14 eV by which such a contact's cells usually scatter", "chemical_potentials_against_the_elements_eV": {"Al": -0.79, "Ga": -0.45, "As": -0.45, "Hf": -0.25, "Mo": -0.13}, "cells": [{"contact_face": "(100)", "contact_strains_percent": [6.2, 0.3], "area_angstrom2": 91.0, "formula": "Al28As60Ga32Hf26Mo42", "electron_barrier_eV": 0.68, "hole_barrier_eV": 1.06, "interface_energy_J_per_m2": 0.54, "rough_electron_barriers_at_the_semiconductors_upper_and_lower_faces_from_the_field_in_its_middle_eV": [0.57, 0.8], "k_mesh": [6, 2, 1], "largest_force_eV_per_angstrom": 0.052, "relaxation_settled": true, "thickest_mixed_layer_angstrom": 1.1, "contact_atoms": 68, "contact_atoms_over_3.6_angstrom_from_the_semiconductors": 42, "structure_from_the_learned_potential": {"lattice_angstrom": [[0.0, 5.667, 0.0], [-16.059, 0.0, 0.0], [-5.102, -2.725, 43.221]], "species": ["Mo", "Mo", "Mo", "Mo", "Mo", "Mo", "Hf", "Hf", "Hf", "Mo", "Mo", "Mo", "Mo", "Mo", "Mo", "Hf", "Hf", "Hf", "As", "Ga", "Ga", "Ga", "Ga", "As", "As", "As", "Hf", "Al", "Al", "As", "As", "Al", "As", "As", "Al", "As", "As", "As", "As", "Ga", "Ga", "Ga", "Ga", "Al", "Al", "Al", "Al", "As", "As", "As", "As", "Ga", "As", "Ga", "As", "Ga", "As", "Ga", "As", "Al", "Al", "Al", "Al", "As", "As", "As", "As", "Ga", "As", "Ga", "As", "Ga", "As", "Ga", "As", "Al", "Al", "Al", "Al", "As", "As", "As", "As", "Ga", "As", "Ga", "As", "Ga", "As", "Ga", "As", "Al", "Al", "Al", "Al", "As", "As", "As", "As", "Ga", "As", "Ga", "As", "Ga", "As", "Ga", "As", "As", "As", "As", "As", "Al", "Al", "Al", "Al", "Ga", "Ga", "Ga", "Ga", "As", "As", "As", "As", "As", "As", "Al", "Al", "Al", "As", "As", "Al", "Hf", "Ga", "Ga", "Ga", "As", "As", "Ga", "As", "As", "Hf", "Hf", "Hf", "Mo", "Mo", "Mo", "Mo", "Mo", "Mo", "Hf", "Hf", "Hf", "Mo", "Mo", "Mo", "Mo", "Mo", "Mo", "Hf", "Hf", "Hf", "Mo", "Mo", "Mo", "Mo", "Mo", "Mo", "Hf", "Hf", "Hf", "Mo", "Mo", "Mo", "Mo", "Mo", "Mo", "Hf", "Hf", "Hf", "Mo", "Mo", "Mo", "Mo", "Mo", "Mo", "Hf", "Hf", "Hf"], "cartesian_positions_angstrom": [[-2.023, 1.864, -18.03], [-10.065, 1.856, -17.994], [-12.725, 1.858, -18.002], [-15.428, 1.861, -18.01], [-4.73, 1.862, -17.968], [-7.381, 1.851, -17.953], [-0.616, 4.691, -17.156], [-11.327, 4.688, -17.093], [-5.995, 4.681, -17.04], [-3.373, 0.404, -16.235], [-14.102, 0.404, -16.224], [-3.413, 3.306, -16.21], [-14.105, 3.315, -16.213], [-8.723, 0.382, -16.181], [-8.722, 3.294, -16.146], [-11.458, 1.87, -15.363], [-0.839, 1.862, -15.349], [-6.112, 1.862, -15.192], [-1.79, 4.668, -14.717], [-12.524, 4.715, -14.614], [-7.177, 4.638, -14.448], [-4.705, 4.78, -14.304], [-15.357, 4.705, -14.305], [-14.33, 1.821, -14.13], [-3.536, 1.82, -14.094], [-8.87, 1.778, -14.026], [-9.932, 4.741, -14.011], [-6.076, 2.762, -12.311], [-2.124, 2.912, -12.171], [-11.982, 4.16, -12.078], [-8.054, 4.317, -11.976], [-9.917, 2.67, -11.929], [-15.978, 4.149, -11.966], [-4.134, 4.272, -11.936], [-13.993, 2.748, -11.886], [-2.014, 1.467, -10.13], [-6.033, 1.501, -10.119], [-14.018, 1.316, -9.971], [-10.03, 1.339, -9.942], [-0.041, 5.679, -10.036], [-4.046, 5.759, -10.03], [-12.025, 5.584, -10.019], [-7.952, 5.709, -9.97], [-2.022, 2.826, -8.058], [-6.0, 2.835, -8.049], [-14.067, 2.822, -8.014], [-10.024, 2.846, -7.995], [-4.01, 4.271, -8.051], [-0.013, 4.238, -8.042], [-8.012, 4.234, -8.021], [-12.047, 4.204, -8.013], [-12.044, 0.0, -6.022], [-14.051, 1.422, -6.022], [-8.029, 0.0, -6.022], [-10.037, 1.422, -6.022], [-4.015, 0.0, -6.022], [-6.022, 1.422, -6.022], [0.0, 0.0, -6.022], [-2.007, 1.422, -6.022], [-14.051, 2.833, -4.015], [-10.037, 2.833, -4.015], [-6.022, 2.833, -4.015], [-2.007, 2.833, -4.015], [-12.044, 4.245, -4.015], [-8.029, 4.245, -4.015], [-4.015, 4.245, -4.015], [0.0, 4.245, -4.015], [-12.044, 0.0, -2.007], [-14.051, 1.422, -2.007], [-8.029, 0.0, -2.007], [-10.037, 1.422, -2.007], [-4.015, 0.0, -2.007], [-6.022, 1.422, -2.007], [0.0, 0.0, -2.007], [-2.007, 1.422, -2.007], [-14.051, 2.833, 0.0], [-10.037, 2.833, 0.0], [-6.022, 2.833, 0.0], [-2.007, 2.833, 0.0], [-12.044, 4.245, 0.0], [-8.029, 4.245, 0.0], [-4.015, 4.245, 0.0], [0.0, 4.245, 0.0], [-12.044, 0.0, 2.007], [-14.051, 1.422, 2.007], [-8.029, 0.0, 2.007], [-10.037, 1.422, 2.007], [-4.015, 0.0, 2.007], [-6.022, 1.422, 2.007], [0.0, 0.0, 2.007], [-2.007, 1.422, 2.007], [-14.051, 2.833, 4.015], [-10.037, 2.833, 4.015], [-6.022, 2.833, 4.015], [-2.007, 2.833, 4.015], [-12.044, 4.245, 4.015], [-8.029, 4.245, 4.015], [-4.015, 4.245, 4.015], [0.0, 4.245, 4.015], [-12.044, 0.0, 6.022], [-14.051, 1.422, 6.022], [-8.029, 0.0, 6.022], [-10.037, 1.422, 6.022], [-4.015, 0.0, 6.022], [-6.022, 1.422, 6.022], [0.0, 0.0, 6.022], [-2.007, 1.422, 6.022], [-0.004, 4.224, 7.986], [-12.027, 4.244, 8.034], [-4.037, 4.233, 8.036], [-8.033, 4.235, 8.072], [-2.032, 2.846, 8.006], [-14.032, 2.841, 8.02], [-10.032, 2.82, 8.038], [-6.033, 2.821, 8.034], [-0.019, 5.76, 9.868], [-12.037, 5.66, 10.034], [-4.01, 5.608, 10.055], [-8.041, 5.661, 10.08], [-2.061, 1.405, 10.002], [-14.031, 1.411, 10.028], [-10.026, 1.409, 10.082], [-6.014, 1.38, 10.068], [-0.02, 4.222, 11.707], [-12.144, 4.162, 11.979], [-1.955, 2.795, 11.986], [-10.031, 2.844, 12.067], [-14.199, 2.688, 12.108], [-3.941, 4.222, 12.138], [-8.05, 4.353, 12.206], [-6.064, 2.622, 12.184], [-5.877, 5.39, 13.497], [-0.177, 4.878, 13.981], [-11.064, 4.818, 14.04], [-15.078, 1.93, 14.349], [-1.846, 1.923, 14.378], [-9.669, 2.01, 14.42], [-7.199, 1.982, 14.439], [-4.426, 1.896, 14.446], [-12.631, 1.886, 14.603], [-8.41, 4.823, 15.218], [-3.123, 4.809, 15.209], [-13.705, 4.795, 15.39], [-5.741, 3.469, 16.076], [-0.452, 3.347, 16.106], [-0.436, 0.584, 16.121], [-11.047, 0.581, 16.169], [-11.105, 3.323, 16.189], [-5.786, 0.624, 16.191], [-8.42, 2.023, 17.054], [-3.097, 1.986, 17.041], [-13.833, 1.962, 17.102], [-1.765, 4.811, 17.912], [-9.762, 4.813, 17.946], [-4.396, 4.811, 17.916], [-15.131, 4.8, 17.945], [-7.126, 4.823, 17.935], [-12.462, 4.796, 17.982], [-0.43, 1.97, 18.873], [-11.125, 1.972, 18.886], [-5.768, 1.988, 18.855], [-13.806, 3.381, 19.768], [-8.448, 3.399, 19.743], [-3.091, 3.39, 19.724], [-13.802, 0.538, 19.763], [-8.45, 0.56, 19.75], [-3.095, 0.549, 19.72], [-0.425, 4.802, 20.671], [-11.127, 4.803, 20.693], [-5.772, 4.811, 20.658], [-15.14, 1.967, 21.587], [-9.792, 1.973, 21.592], [-4.432, 1.975, 21.559], [-12.458, 1.966, 21.604], [-7.11, 1.977, 21.564], [-1.754, 1.97, 21.571], [-13.8, 4.798, 22.506], [-8.461, 4.806, 22.49], [-3.094, 4.805, 22.476], [-11.136, 0.544, 23.449], [-5.778, 0.546, 23.394], [-0.418, 0.545, 23.422], [-11.132, 3.385, 23.449], [-5.775, 3.394, 23.392], [-0.419, 3.386, 23.422], [-13.788, 1.96, 24.295], [-8.447, 1.97, 24.284], [-3.078, 1.969, 24.262]]}, "structure_relaxed_in_r2scan": {"lattice_angstrom": [[0.0, 5.667, 0.0], [-16.059, 0.0, 0.0], [-5.059, -2.718, 43.177]], "species": ["Mo", "Mo", "Mo", "Mo", "Mo", "Mo", "Hf", "Hf", "Hf", "Mo", "Mo", "Mo", "Mo", "Mo", "Mo", "Hf", "Hf", "Hf", "As", "Ga", "Ga", "Ga", "Ga", "As", "As", "As", "Hf", "Al", "Al", "As", "As", "Al", "As", "As", "Al", "As", "As", "As", "As", "Ga", "Ga", "Ga", "Ga", "Al", "Al", "Al", "Al", "As", "As", "As", "As", "Ga", "As", "Ga", "As", "Ga", "As", "Ga", "As", "Al", "Al", "Al", "Al", "As", "As", "As", "As", "Ga", "As", "Ga", "As", "Ga", "As", "Ga", "As", "Al", "Al", "Al", "Al", "As", "As", "As", "As", "Ga", "As", "Ga", "As", "Ga", "As", "Ga", "As", "Al", "Al", "Al", "Al", "As", "As", "As", "As", "Ga", "As", "Ga", "As", "Ga", "As", "Ga", "As", "As", "As", "As", "As", "Al", "Al", "Al", "Al", "Ga", "Ga", "Ga", "Ga", "As", "As", "As", "As", "As", "As", "Al", "Al", "Al", "As", "As", "Al", "Hf", "Ga", "Ga", "Ga", "As", "As", "Ga", "As", "As", "Hf", "Hf", "Hf", "Mo", "Mo", "Mo", "Mo", "Mo", "Mo", "Hf", "Hf", "Hf", "Mo", "Mo", "Mo", "Mo", "Mo", "Mo", "Hf", "Hf", "Hf", "Mo", "Mo", "Mo", "Mo", "Mo", "Mo", "Hf", "Hf", "Hf", "Mo", "Mo", "Mo", "Mo", "Mo", "Mo", "Hf", "Hf", "Hf", "Mo", "Mo", "Mo", "Mo", "Mo", "Mo", "Hf", "Hf", "Hf"], "cartesian_positions_angstrom": [[-2.047, 1.865, -18.014], [-10.077, 1.845, -17.991], [-12.756, 1.855, -17.975], [-15.432, 1.861, -17.998], [-4.744, 1.862, -17.959], [-7.411, 1.851, -17.943], [-0.652, 4.695, -17.172], [-11.365, 4.673, -17.106], [-6.029, 4.685, -17.073], [-3.386, 0.422, -16.211], [-14.119, 0.397, -16.224], [-3.431, 3.31, -16.198], [-14.135, 3.304, -16.185], [-8.728, 0.401, -16.163], [-8.717, 3.276, -16.119], [-11.434, 1.849, -15.36], [-0.82, 1.865, -15.344], [-6.053, 1.871, -15.161], [-1.855, 4.694, -14.697], [-12.535, 4.731, -14.592], [-7.189, 4.66, -14.432], [-4.733, 4.802, -14.304], [-15.427, 4.758, -14.358], [-14.257, 1.805, -14.128], [-3.496, 1.842, -14.063], [-8.886, 1.765, -13.984], [-9.932, 4.704, -14.072], [-6.086, 2.733, -12.256], [-2.11, 2.943, -12.142], [-11.968, 4.17, -12.074], [-8.039, 4.333, -11.982], [-9.92, 2.7, -11.915], [-15.953, 4.159, -12.003], [-4.155, 4.276, -11.946], [-13.969, 2.757, -11.885], [-2.01, 1.464, -10.127], [-6.039, 1.493, -10.081], [-14.014, 1.322, -9.965], [-10.027, 1.354, -9.937], [-0.026, 5.673, -10.058], [-4.049, 5.755, -10.036], [-12.014, 5.59, -10.022], [-7.969, 5.704, -9.974], [-2.014, 2.829, -8.063], [-6.003, 2.851, -8.041], [-14.062, 2.829, -8.022], [-10.027, 2.847, -7.998], [-4.004, 4.278, -8.047], [-0.011, 4.25, -8.042], [-8.018, 4.241, -8.011], [-12.042, 4.217, -8.004], [-12.044, 0.0, -6.022], [-14.051, 1.422, -6.022], [-8.029, 0.0, -6.022], [-10.037, 1.422, -6.022], [-4.015, 0.0, -6.022], [-6.022, 1.422, -6.022], [0.0, 0.0, -6.022], [-2.007, 1.422, -6.022], [-14.051, 2.833, -4.015], [-10.037, 2.833, -4.015], [-6.022, 2.833, -4.015], [-2.007, 2.833, -4.015], [-12.044, 4.245, -4.015], [-8.029, 4.245, -4.015], [-4.015, 4.245, -4.015], [0.0, 4.245, -4.015], [-12.044, 0.0, -2.007], [-14.051, 1.422, -2.007], [-8.029, 0.0, -2.007], [-10.037, 1.422, -2.007], [-4.015, 0.0, -2.007], [-6.022, 1.422, -2.007], [0.0, 0.0, -2.007], [-2.007, 1.422, -2.007], [-14.051, 2.833, 0.0], [-10.037, 2.833, 0.0], [-6.022, 2.833, 0.0], [-2.007, 2.833, 0.0], [-12.044, 4.245, 0.0], [-8.029, 4.245, 0.0], [-4.015, 4.245, 0.0], [0.0, 4.245, 0.0], [-12.044, 0.0, 2.007], [-14.051, 1.422, 2.007], [-8.029, 0.0, 2.007], [-10.037, 1.422, 2.007], [-4.015, 0.0, 2.007], [-6.022, 1.422, 2.007], [0.0, 0.0, 2.007], [-2.007, 1.422, 2.007], [-14.051, 2.833, 4.015], [-10.037, 2.833, 4.015], [-6.022, 2.833, 4.015], [-2.007, 2.833, 4.015], [-12.044, 4.245, 4.015], [-8.029, 4.245, 4.015], [-4.015, 4.245, 4.015], [0.0, 4.245, 4.015], [-12.044, 0.0, 6.022], [-14.051, 1.422, 6.022], [-8.029, 0.0, 6.022], [-10.037, 1.422, 6.022], [-4.015, 0.0, 6.022], [-6.022, 1.422, 6.022], [0.0, 0.0, 6.022], [-2.007, 1.422, 6.022], [-0.006, 4.228, 7.98], [-12.028, 4.249, 8.022], [-4.042, 4.246, 8.036], [-8.025, 4.246, 8.065], [-2.04, 2.85, 8.012], [-14.034, 2.845, 8.022], [-10.028, 2.826, 8.046], [-6.03, 2.818, 8.044], [-0.023, 5.764, 9.866], [-12.043, 5.658, 10.029], [-4.019, 5.61, 10.079], [-8.035, 5.654, 10.098], [-2.064, 1.41, 9.998], [-14.037, 1.418, 10.015], [-10.028, 1.404, 10.071], [-6.012, 1.399, 10.076], [-0.031, 4.25, 11.721], [-12.129, 4.138, 11.955], [-1.947, 2.786, 11.998], [-10.028, 2.798, 12.086], [-14.22, 2.705, 12.102], [-3.923, 4.228, 12.156], [-8.057, 4.327, 12.202], [-6.032, 2.615, 12.226], [-5.898, 5.399, 13.47], [-0.258, 4.938, 13.975], [-11.164, 4.89, 14.022], [-15.06, 1.931, 14.315], [-1.835, 1.982, 14.382], [-9.652, 1.974, 14.424], [-7.214, 1.989, 14.435], [-4.405, 1.865, 14.459], [-12.598, 1.803, 14.587], [-8.43, 4.804, 15.247], [-3.129, 4.837, 15.234], [-13.758, 4.816, 15.432], [-5.742, 3.479, 16.02], [-0.441, 3.38, 16.09], [-0.453, 0.606, 16.106], [-11.02, 0.556, 16.19], [-11.098, 3.339, 16.134], [-5.792, 0.567, 16.144], [-8.408, 1.982, 17.1], [-3.1, 1.987, 17.084], [-13.83, 1.976, 17.098], [-1.762, 4.821, 17.928], [-9.758, 4.794, 17.954], [-4.42, 4.798, 17.955], [-15.156, 4.815, 17.95], [-7.092, 4.8, 17.961], [-12.441, 4.795, 17.988], [-0.422, 1.984, 18.815], [-11.117, 1.977, 18.829], [-5.754, 1.976, 18.822], [-13.798, 3.388, 19.762], [-8.434, 3.386, 19.752], [-3.083, 3.392, 19.735], [-13.795, 0.563, 19.77], [-8.433, 0.557, 19.757], [-3.085, 0.565, 19.739], [-0.405, 4.808, 20.661], [-11.119, 4.8, 20.683], [-5.758, 4.813, 20.667], [-15.128, 1.971, 21.562], [-9.785, 1.973, 21.572], [-4.415, 1.975, 21.557], [-12.451, 1.968, 21.577], [-7.096, 1.976, 21.564], [-1.738, 1.976, 21.559], [-13.793, 4.798, 22.465], [-8.443, 4.814, 22.461], [-3.071, 4.805, 22.445], [-11.118, 0.561, 23.418], [-5.759, 0.56, 23.368], [-0.399, 0.555, 23.39], [-11.121, 3.381, 23.42], [-5.757, 3.393, 23.366], [-0.404, 3.376, 23.378], [-13.788, 1.962, 24.31], [-8.439, 1.975, 24.301], [-3.055, 1.966, 24.287]]}}, {"contact_face": "(100)", "contact_strains_percent": [6.4, 0.1], "area_angstrom2": 91.0, "formula": "Al27As53Ga24Hf26Mo42", "electron_barrier_eV": 0.61, "hole_barrier_eV": 1.13, "interface_energy_J_per_m2": 0.67, "rough_electron_barriers_at_the_semiconductors_upper_and_lower_faces_from_the_field_in_its_middle_eV": [0.69, 0.53], "k_mesh": [4, 2, 1], "largest_force_eV_per_angstrom": 0.085, "relaxation_settled": true, "thickest_mixed_layer_angstrom": 0.8, "contact_atoms": 68, "contact_atoms_over_3.6_angstrom_from_the_semiconductors": 42, "structure_from_the_learned_potential": {"lattice_angstrom": [[-8.029, 0.0, 0.0], [-4.015, -11.333, 0.0], [-1.489, -1.76, 39.341]], "species": ["Mo", "Mo", "Mo", "Mo", "Mo", "Mo", "Hf", "Hf", "Hf", "Mo", "Mo", "Mo", "Mo", "Mo", "Mo", "Hf", "Hf", "Hf", "As", "Al", "Al", "Al", "Al", "As", "As", "As", "Hf", "As", "As", "As", "As", "Ga", "Ga", "Ga", "Ga", "Al", "Al", "Al", "Al", "As", "As", "As", "As", "Ga", "As", "Ga", "As", "Ga", "As", "Ga", "As", "Al", "Al", "Al", "Al", "As", "As", "As", "As", "Ga", "As", "Ga", "As", "Ga", "As", "Ga", "As", "Al", "Al", "Al", "Al", "As", "As", "As", "As", "Ga", "As", "Ga", "As", "Ga", "As", "Ga", "As", "Al", "Al", "Al", "Al", "As", "As", "As", "As", "Ga", "As", "Ga", "As", "Ga", "As", "Ga", "As", "As", "As", "As", "Al", "As", "Al", "Al", "Al", "Ga", "Ga", "Ga", "Ga", "As", "As", "As", "As", "As", "Hf", "As", "As", "Al", "As", "Al", "Al", "As", "Hf", "Hf", "Hf", "Mo", "Mo", "Mo", "Mo", "Mo", "Mo", "Hf", "Hf", "Hf", "Mo", "Mo", "Mo", "Mo", "Mo", "Mo", "Hf", "Hf", "Hf", "Mo", "Mo", "Mo", "Mo", "Mo", "Mo", "Hf", "Hf", "Hf", "Mo", "Mo", "Mo", "Mo", "Mo", "Mo", "Hf", "Hf", "Hf", "Mo", "Mo", "Mo", "Mo", "Mo", "Mo", "Hf", "Hf", "Hf"], "cartesian_positions_angstrom": [[-1.161, -2.693, -16.116], [-7.125, -4.649, -16.063], [-3.216, -0.819, -16.018], [-5.151, -6.523, -16.019], [-3.15, -8.402, -15.979], [-9.25, -10.284, -15.935], [-8.206, -7.452, -15.176], [-4.2, -3.67, -15.149], [-0.218, 0.191, -15.052], [-9.162, -4.607, -14.323], [-7.134, -2.738, -14.264], [-3.055, -6.457, -14.297], [-5.208, -8.373, -14.163], [-7.305, -10.333, -14.158], [-5.416, -0.801, -14.098], [-2.123, -1.836, -13.542], [-6.1, -5.666, -13.368], [-10.198, -9.248, -13.118], [-7.367, -8.268, -12.639], [-3.055, -4.455, -12.543], [-9.02, -6.449, -12.517], [-5.19, -2.903, -12.425], [-5.326, -10.266, -12.388], [-7.655, -0.947, -12.392], [-3.982, -7.336, -12.076], [-3.891, -0.612, -12.05], [-8.203, -3.727, -11.807], [-6.016, -4.134, -10.186], [-9.983, -9.723, -10.188], [-2.168, -4.222, -10.026], [-5.846, -9.985, -9.983], [-8.224, -5.93, -10.087], [-4.147, -5.792, -10.048], [-7.796, 0.028, -9.871], [-4.003, 0.232, -9.813], [-10.051, -8.521, -8.07], [-6.003, -2.867, -8.024], [-5.956, -8.518, -8.04], [-2.075, -2.803, -8.012], [-8.007, -7.149, -8.02], [-8.008, -1.512, -8.017], [-4.054, -1.402, -8.015], [-4.01, -7.084, -8.001], [-8.029, -5.667, -6.022], [-10.037, -9.911, -6.022], [-4.015, -5.667, -6.022], [-6.022, -9.911, -6.022], [-4.015, 0.0, -6.022], [-6.022, -4.245, -6.022], [0.0, 0.0, -6.022], [-2.007, -4.245, -6.022], [-10.037, -8.5, -4.015], [-6.022, -8.5, -4.015], [-6.022, -2.833, -4.015], [-2.007, -2.833, -4.015], [-8.029, -7.089, -4.015], [-4.015, -7.089, -4.015], [-4.015, -1.422, -4.015], [-8.029, -1.422, -4.015], [-8.029, -5.667, -2.007], [-10.037, -9.911, -2.007], [-4.015, -5.667, -2.007], [-6.022, -9.911, -2.007], [-4.015, 0.0, -2.007], [-6.022, -4.245, -2.007], [0.0, 0.0, -2.007], [-2.007, -4.245, -2.007], [-10.037, -8.5, 0.0], [-6.022, -8.5, 0.0], [-6.022, -2.833, 0.0], [-2.007, -2.833, 0.0], [-8.029, -7.089, 0.0], [-4.015, -7.089, 0.0], [-4.015, -1.422, 0.0], [-8.029, -1.422, 0.0], [-8.029, -5.667, 2.007], [-10.037, -9.911, 2.007], [-4.015, -5.667, 2.007], [-6.022, -9.911, 2.007], [-4.015, 0.0, 2.007], [-6.022, -4.245, 2.007], [0.0, 0.0, 2.007], [-2.007, -4.245, 2.007], [-10.037, -8.5, 4.015], [-6.022, -8.5, 4.015], [-6.022, -2.833, 4.015], [-2.007, -2.833, 4.015], [-8.029, -7.089, 4.015], [-4.015, -7.089, 4.015], [-4.015, -1.422, 4.015], [-8.029, -1.422, 4.015], [-8.029, -5.667, 6.022], [-10.037, -9.911, 6.022], [-4.015, -5.667, 6.022], [-6.022, -9.911, 6.022], [-4.015, 0.0, 6.022], [-6.022, -4.245, 6.022], [0.0, 0.0, 6.022], [-2.007, -4.245, 6.022], [-8.007, -7.2, 7.863], [-3.976, -1.554, 7.989], [-4.069, -7.05, 8.03], [-10.088, -8.373, 7.893], [-8.03, -1.368, 8.104], [-6.068, -2.855, 8.07], [-6.014, -8.55, 8.081], [-1.926, -2.93, 8.138], [-7.998, -5.85, 9.807], [-3.98, -0.196, 9.955], [-4.088, -11.0, 9.894], [-4.023, -5.635, 10.039], [-10.237, -9.424, 10.012], [-6.106, -4.352, 10.043], [-1.841, -4.379, 10.234], [-6.123, -9.713, 10.254], [-7.944, -7.329, 11.963], [-8.633, -10.144, 12.039], [-7.243, -0.364, 12.062], [-3.794, -3.368, 12.301], [-10.754, -8.268, 12.329], [-4.534, -6.564, 12.446], [-6.588, -4.287, 12.478], [-8.569, -2.633, 12.562], [-2.783, -0.453, 12.845], [-9.771, -5.34, 13.185], [-5.718, -9.154, 13.214], [-5.493, -1.684, 13.535], [-6.663, -6.42, 14.071], [-10.696, -10.141, 14.178], [-8.793, -8.265, 14.21], [-0.623, -0.626, 14.252], [-4.665, -4.609, 14.304], [-2.547, -2.554, 14.349], [-3.637, -7.358, 15.081], [-7.63, -3.582, 15.126], [-7.708, -11.009, 15.26], [-8.699, -6.374, 15.964], [-6.675, -8.248, 15.988], [-4.679, -10.112, 16.019], [-2.626, -4.523, 16.025], [-6.648, -0.718, 16.082], [-4.62, -2.616, 16.111], [-9.707, -9.181, 16.971], [-5.684, -5.459, 16.942], [-1.616, -1.628, 16.989], [-6.674, -2.604, 17.847], [-6.661, -10.116, 17.873], [-2.672, -6.372, 17.829], [-4.667, -0.696, 17.889], [-4.667, -8.252, 17.832], [-8.681, -4.498, 17.817], [-7.68, 0.25, 18.787], [-7.68, -7.306, 18.759], [-3.655, -3.539, 18.783], [-8.668, -2.593, 19.682], [-8.679, -10.15, 19.69], [-4.673, -6.364, 19.667], [-2.653, -0.705, 19.7], [-10.685, -8.258, 19.669], [-6.676, -4.48, 19.674], [-5.667, -9.205, 20.587], [-9.671, -5.42, 20.564], [-5.687, -1.643, 20.605], [-2.644, -2.57, 21.513], [-10.691, -10.168, 21.514], [-6.66, -6.376, 21.5], [-0.657, -0.689, 21.559], [-8.666, -8.269, 21.496], [-4.68, -4.455, 21.512], [-3.676, 0.236, 22.431], [-3.654, -7.304, 22.344], [-7.693, -3.521, 22.414]]}, "structure_relaxed_in_r2scan": {"lattice_angstrom": [[-8.029, 0.0, 0.0], [-4.015, -11.333, 0.0], [-1.463, -1.766, 39.362]], "species": ["Mo", "Mo", "Mo", "Mo", "Mo", "Mo", "Hf", "Hf", "Hf", "Mo", "Mo", "Mo", "Mo", "Mo", "Mo", "Hf", "Hf", "Hf", "As", "Al", "Al", "Al", "Al", "As", "As", "As", "Hf", "As", "As", "As", "As", "Ga", "Ga", "Ga", "Ga", "Al", "Al", "Al", "Al", "As", "As", "As", "As", "Ga", "As", "Ga", "As", "Ga", "As", "Ga", "As", "Al", "Al", "Al", "Al", "As", "As", "As", "As", "Ga", "As", "Ga", "As", "Ga", "As", "Ga", "As", "Al", "Al", "Al", "Al", "As", "As", "As", "As", "Ga", "As", "Ga", "As", "Ga", "As", "Ga", "As", "Al", "Al", "Al", "Al", "As", "As", "As", "As", "Ga", "As", "Ga", "As", "Ga", "As", "Ga", "As", "As", "As", "As", "Al", "As", "Al", "Al", "Al", "Ga", "Ga", "Ga", "Ga", "As", "As", "As", "As", "As", "Hf", "As", "As", "Al", "As", "Al", "Al", "As", "Hf", "Hf", "Hf", "Mo", "Mo", "Mo", "Mo", "Mo", "Mo", "Hf", "Hf", "Hf", "Mo", "Mo", "Mo", "Mo", "Mo", "Mo", "Hf", "Hf", "Hf", "Mo", "Mo", "Mo", "Mo", "Mo", "Mo", "Hf", "Hf", "Hf", "Mo", "Mo", "Mo", "Mo", "Mo", "Mo", "Hf", "Hf", "Hf", "Mo", "Mo", "Mo", "Mo", "Mo", "Mo", "Hf", "Hf", "Hf"], "cartesian_positions_angstrom": [[-1.148, -2.692, -16.12], [-7.143, -4.631, -16.058], [-3.225, -0.807, -16.05], [-5.152, -6.52, -16.02], [-3.171, -8.379, -16.003], [-9.248, -10.269, -15.956], [-8.232, -7.421, -15.198], [-4.199, -3.675, -15.177], [-0.181, 0.217, -15.09], [-9.161, -4.596, -14.302], [-7.125, -2.736, -14.261], [-3.075, -6.475, -14.258], [-5.215, -8.378, -14.135], [-7.312, -10.284, -14.16], [-5.375, -0.733, -14.094], [-2.128, -1.8, -13.607], [-6.117, -5.636, -13.384], [-10.232, -9.22, -13.158], [-7.399, -8.241, -12.64], [-3.035, -4.412, -12.546], [-9.004, -6.413, -12.506], [-5.181, -2.896, -12.47], [-5.345, -10.324, -12.394], [-7.658, -0.945, -12.402], [-4.017, -7.293, -12.032], [-3.831, -0.685, -12.026], [-8.221, -3.672, -11.816], [-6.035, -4.123, -10.172], [-9.995, -9.719, -10.216], [-2.198, -4.255, -9.998], [-5.839, -9.988, -9.978], [-8.181, -5.849, -10.075], [-4.183, -5.784, -10.017], [-7.793, 0.006, -9.878], [-4.003, 0.235, -9.82], [-10.038, -8.519, -8.086], [-5.992, -2.864, -8.028], [-5.96, -8.515, -8.044], [-2.074, -2.811, -8.027], [-8.001, -7.127, -8.027], [-8.006, -1.514, -8.001], [-4.05, -1.392, -8.009], [-4.006, -7.095, -7.982], [-8.029, -5.667, -6.022], [-10.037, -9.911, -6.022], [-4.015, -5.667, -6.022], [-6.022, -9.911, -6.022], [-4.015, 0.0, -6.022], [-6.022, -4.245, -6.022], [0.0, 0.0, -6.022], [-2.007, -4.245, -6.022], [-10.037, -8.5, -4.015], [-6.022, -8.5, -4.015], [-6.022, -2.833, -4.015], [-2.007, -2.833, -4.015], [-8.029, -7.089, -4.015], [-4.015, -7.089, -4.015], [-4.015, -1.422, -4.015], [-8.029, -1.422, -4.015], [-8.029, -5.667, -2.007], [-10.037, -9.911, -2.007], [-4.015, -5.667, -2.007], [-6.022, -9.911, -2.007], [-4.015, 0.0, -2.007], [-6.022, -4.245, -2.007], [0.0, 0.0, -2.007], [-2.007, -4.245, -2.007], [-10.037, -8.5, 0.0], [-6.022, -8.5, 0.0], [-6.022, -2.833, 0.0], [-2.007, -2.833, 0.0], [-8.029, -7.089, 0.0], [-4.015, -7.089, 0.0], [-4.015, -1.422, 0.0], [-8.029, -1.422, 0.0], [-8.029, -5.667, 2.007], [-10.037, -9.911, 2.007], [-4.015, -5.667, 2.007], [-6.022, -9.911, 2.007], [-4.015, 0.0, 2.007], [-6.022, -4.245, 2.007], [0.0, 0.0, 2.007], [-2.007, -4.245, 2.007], [-10.037, -8.5, 4.015], [-6.022, -8.5, 4.015], [-6.022, -2.833, 4.015], [-2.007, -2.833, 4.015], [-8.029, -7.089, 4.015], [-4.015, -7.089, 4.015], [-4.015, -1.422, 4.015], [-8.029, -1.422, 4.015], [-8.029, -5.667, 6.022], [-10.037, -9.911, 6.022], [-4.015, -5.667, 6.022], [-6.022, -9.911, 6.022], [-4.015, 0.0, 6.022], [-6.022, -4.245, 6.022], [0.0, 0.0, 6.022], [-2.007, -4.245, 6.022], [-8.012, -7.206, 7.848], [-3.987, -1.544, 7.973], [-4.075, -7.066, 8.002], [-10.088, -8.388, 7.907], [-8.033, -1.367, 8.1], [-6.076, -2.859, 8.078], [-6.02, -8.566, 8.101], [-1.936, -2.918, 8.132], [-8.052, -5.883, 9.818], [-4.009, -0.219, 9.967], [-4.089, -10.996, 9.926], [-4.028, -5.671, 10.04], [-10.248, -9.399, 10.037], [-6.131, -4.395, 10.017], [-1.865, -4.358, 10.223], [-6.127, -9.701, 10.284], [-8.035, -7.297, 11.946], [-8.606, -10.134, 12.056], [-7.208, -0.385, 12.073], [-3.817, -3.312, 12.265], [-10.745, -8.291, 12.325], [-4.482, -6.599, 12.437], [-6.56, -4.252, 12.448], [-8.558, -2.624, 12.58], [-2.759, -0.423, 12.856], [-9.811, -5.311, 13.19], [-5.719, -9.135, 13.224], [-5.52, -1.682, 13.582], [-6.668, -6.386, 14.059], [-10.7, -10.132, 14.185], [-8.763, -8.274, 14.197], [-0.639, -0.603, 14.255], [-4.681, -4.598, 14.289], [-2.579, -2.546, 14.329], [-3.618, -7.348, 15.121], [-7.653, -3.583, 15.144], [-7.701, -10.995, 15.265], [-8.694, -6.372, 15.969], [-6.688, -8.228, 15.97], [-4.671, -10.097, 16.026], [-2.611, -4.513, 16.022], [-6.644, -0.712, 16.073], [-4.606, -2.631, 16.104], [-9.692, -9.175, 16.957], [-5.66, -5.462, 16.915], [-1.623, -1.627, 16.968], [-6.659, -2.608, 17.868], [-6.654, -10.11, 17.869], [-2.645, -6.378, 17.843], [-4.647, -0.7, 17.892], [-4.648, -8.243, 17.834], [-8.651, -4.49, 17.839], [-7.653, 0.247, 18.785], [-7.658, -7.309, 18.754], [-3.641, -3.542, 18.783], [-8.659, -2.591, 19.697], [-8.657, -10.144, 19.693], [-4.646, -6.37, 19.674], [-2.65, -0.695, 19.694], [-10.655, -8.252, 19.691], [-6.65, -4.478, 19.69], [-5.645, -9.202, 20.596], [-9.653, -5.419, 20.583], [-5.658, -1.645, 20.619], [-2.628, -2.552, 21.521], [-10.664, -10.167, 21.513], [-6.638, -6.377, 21.497], [-0.635, -0.695, 21.541], [-8.642, -8.263, 21.5], [-4.648, -4.474, 21.504], [-3.655, 0.254, 22.464], [-3.636, -7.312, 22.396], [-7.676, -3.517, 22.453]]}}, {"contact_face": "(110)", "contact_strains_percent": [6.4, 6.2], "area_angstrom2": 45.5, "formula": "Al13As28Ga12Hf13Mo17", "electron_barrier_eV": 0.7, "hole_barrier_eV": 1.04, "interface_energy_J_per_m2": 0.38, "rough_electron_barriers_at_the_semiconductors_upper_and_lower_faces_from_the_field_in_its_middle_eV": [0.63, 0.77], "k_mesh": [6, 4, 1], "largest_force_eV_per_angstrom": 0.061, "relaxation_settled": true, "thickest_mixed_layer_angstrom": 2.0, "contact_atoms": 30, "contact_atoms_over_3.6_angstrom_from_the_semiconductors": 15, "structure_from_the_learned_potential": {"lattice_angstrom": [[0.0, 5.667, 0.0], [-8.029, 0.0, 0.0], [1.7, -2.568, 38.5]], "species": ["Mo", "Mo", "Hf", "Mo", "Hf", "Mo", "As", "Mo", "As", "As", "As", "Hf", "Hf", "Al", "Al", "As", "As", "Ga", "Ga", "Al", "Al", "As", "As", "Ga", "As", "Ga", "As", "Al", "Al", "As", "As", "Ga", "As", "Ga", "As", "Al", "Al", "As", "As", "Ga", "As", "Ga", "As", "Al", "Al", "As", "As", "Ga", "As", "Ga", "As", "As", "As", "Al", "Al", "Ga", "As", "As", "Ga", "Hf", "As", "Hf", "Al", "Hf", "As", "Mo", "Mo", "Mo", "Hf", "Mo", "Hf", "Mo", "Mo", "Mo", "Hf", "Hf", "Mo", "Mo", "Mo", "Mo", "Hf", "Hf", "Mo"], "cartesian_positions_angstrom": [[-1.52, 2.086, -16.773], [-5.549, 4.93, -16.732], [-4.418, 2.098, -15.585], [-7.5, 3.483, -15.616], [-2.536, 4.852, -15.528], [-7.705, 0.694, -15.457], [-1.952, 1.569, -14.255], [-5.722, 5.079, -14.076], [-6.256, 2.034, -13.789], [-0.22, 4.577, -13.502], [-3.656, 3.916, -13.184], [-4.079, 1.188, -12.321], [-0.044, 1.22, -12.186], [-1.782, 3.676, -11.594], [-5.995, 4.754, -11.41], [-6.032, 2.35, -10.606], [-2.036, 1.566, -10.163], [-3.562, 5.189, -10.147], [-0.392, 5.204, -10.058], [-6.011, 2.792, -8.156], [-2.026, 2.812, -7.992], [-4.006, 4.216, -7.97], [-0.012, 4.179, -7.93], [-4.015, 0.0, -6.022], [-6.022, 1.422, -6.022], [0.0, 0.0, -6.022], [-2.007, 1.422, -6.022], [-6.022, 2.833, -4.015], [-2.007, 2.833, -4.015], [-4.015, 4.245, -4.015], [0.0, 4.245, -4.015], [-4.015, 0.0, -2.007], [-6.022, 1.422, -2.007], [0.0, 0.0, -2.007], [-2.007, 1.422, -2.007], [-6.022, 2.833, 0.0], [-2.007, 2.833, 0.0], [-4.015, 4.245, 0.0], [0.0, 4.245, 0.0], [-4.015, 0.0, 2.007], [-6.022, 1.422, 2.007], [0.0, 0.0, 2.007], [-2.007, 1.422, 2.007], [-6.022, 2.833, 4.015], [-2.007, 2.833, 4.015], [-4.015, 4.245, 4.015], [0.0, 4.245, 4.015], [-4.015, 0.0, 6.022], [-6.022, 1.422, 6.022], [0.0, 0.0, 6.022], [-2.007, 1.422, 6.022], [-8.014, 4.199, 7.969], [-4.042, 4.261, 8.082], [-2.043, 2.871, 7.992], [-6.001, 2.774, 8.078], [-0.046, 5.655, 9.871], [-1.954, 1.536, 10.057], [-6.047, 1.324, 10.17], [-3.934, 5.367, 10.326], [-4.005, 2.528, 11.376], [-0.807, 4.547, 11.836], [-1.074, 2.112, 12.944], [-5.936, 0.939, 13.04], [-3.049, 5.137, 13.077], [-5.752, 3.877, 13.196], [-3.878, 2.309, 14.088], [-7.916, 5.078, 14.138], [-1.874, 3.724, 15.429], [-6.896, 2.356, 15.414], [-1.893, 0.884, 15.454], [-4.904, 5.199, 15.528], [-3.864, 2.346, 16.688], [-7.896, 5.176, 16.677], [-5.879, 0.94, 17.943], [-2.848, 5.175, 17.954], [-0.867, 2.347, 17.947], [-5.88, 3.755, 17.935], [-7.884, 5.177, 19.178], [-3.852, 2.34, 19.238], [-1.847, 3.745, 20.48], [-6.837, 2.346, 20.48], [-4.868, 5.156, 20.49], [-1.818, 0.928, 20.475]]}, "structure_relaxed_in_r2scan": {"lattice_angstrom": [[0.0, 5.667, 0.0], [-8.029, 0.0, 0.0], [1.666, -2.526, 38.473]], "species": ["Mo", "Mo", "Hf", "Mo", "Hf", "Mo", "As", "Mo", "As", "As", "As", "Hf", "Hf", "Al", "Al", "As", "As", "Ga", "Ga", "Al", "Al", "As", "As", "Ga", "As", "Ga", "As", "Al", "Al", "As", "As", "Ga", "As", "Ga", "As", "Al", "Al", "As", "As", "Ga", "As", "Ga", "As", "Al", "Al", "As", "As", "Ga", "As", "Ga", "As", "As", "As", "Al", "Al", "Ga", "As", "As", "Ga", "Hf", "As", "Hf", "Al", "Hf", "As", "Mo", "Mo", "Mo", "Hf", "Mo", "Hf", "Mo", "Mo", "Mo", "Hf", "Hf", "Mo", "Mo", "Mo", "Mo", "Hf", "Hf", "Mo"], "cartesian_positions_angstrom": [[-1.484, 2.027, -16.749], [-5.567, 4.882, -16.73], [-4.406, 2.022, -15.628], [-7.459, 3.485, -15.623], [-2.524, 4.804, -15.557], [-7.709, 0.694, -15.5], [-2.001, 1.521, -14.246], [-5.756, 5.073, -14.062], [-6.254, 2.039, -13.807], [-0.244, 4.534, -13.461], [-3.678, 3.949, -13.171], [-4.108, 1.194, -12.31], [-0.043, 1.238, -12.221], [-1.806, 3.705, -11.602], [-6.02, 4.743, -11.405], [-6.042, 2.327, -10.595], [-2.039, 1.571, -10.183], [-3.601, 5.203, -10.137], [-0.399, 5.216, -10.066], [-6.013, 2.792, -8.159], [-2.012, 2.808, -8.015], [-4.002, 4.208, -7.958], [-0.001, 4.192, -7.93], [-4.015, 0.0, -6.022], [-6.022, 1.422, -6.022], [0.0, 0.0, -6.022], [-2.007, 1.422, -6.022], [-6.022, 2.833, -4.015], [-2.007, 2.833, -4.015], [-4.015, 4.245, -4.015], [0.0, 4.245, -4.015], [-4.015, 0.0, -2.007], [-6.022, 1.422, -2.007], [0.0, 0.0, -2.007], [-2.007, 1.422, -2.007], [-6.022, 2.833, 0.0], [-2.007, 2.833, 0.0], [-4.015, 4.245, 0.0], [0.0, 4.245, 0.0], [-4.015, 0.0, 2.007], [-6.022, 1.422, 2.007], [0.0, 0.0, 2.007], [-2.007, 1.422, 2.007], [-6.022, 2.833, 4.015], [-2.007, 2.833, 4.015], [-4.015, 4.245, 4.015], [0.0, 4.245, 4.015], [-4.015, 0.0, 6.022], [-6.022, 1.422, 6.022], [0.0, 0.0, 6.022], [-2.007, 1.422, 6.022], [-7.987, 4.205, 7.968], [-4.006, 4.268, 8.064], [-2.014, 2.865, 8.009], [-5.971, 2.776, 8.097], [-0.028, 5.667, 9.888], [-1.933, 1.559, 10.074], [-5.97, 1.291, 10.168], [-3.834, 5.411, 10.289], [-4.009, 2.653, 11.407], [-0.817, 4.525, 11.825], [-1.126, 2.173, 13.012], [-5.961, 0.945, 13.021], [-2.994, 5.141, 13.128], [-5.745, 3.922, 13.138], [-3.95, 2.294, 14.105], [-7.907, 5.065, 14.148], [-1.924, 3.71, 15.447], [-6.93, 2.33, 15.404], [-1.942, 0.873, 15.461], [-4.938, 5.209, 15.51], [-3.918, 2.324, 16.66], [-7.908, 5.153, 16.621], [-5.911, 0.903, 17.945], [-2.866, 5.145, 17.946], [-0.943, 2.308, 17.923], [-5.904, 3.727, 17.917], [-7.907, 5.133, 19.165], [-3.907, 2.312, 19.202], [-1.884, 3.729, 20.455], [-6.88, 2.305, 20.436], [-4.921, 5.133, 20.428], [-1.849, 0.906, 20.465]]}}], "notes_on_the_results": {"notes": ["in cell 3 the two interfaces together are rich in the semiconductor's anions, as the search could choose among a face's endings and add atoms; a real contact with fewer to draw on could have another barrier", "in 1 of its 3 cells the two crystals have mixed, so the interface isn't abrupt: the barrier there is that of the mixed layer found, and not of the contact's own crystal and face, and the interface energy includes the heat of that reaction, as far as this thin cell and short search let it go", "the search could add or remove atoms at the chemical potentials given, as if from a reservoir, and the interface energy includes what that gained; had the two crystals been their only source, with pure elements left over or the alloy's proportions shifted, the same cells would give 0.78 J/m², or less if those elements reacted in turn"]}, "run_times": ["structure search with the learned potential PET-MAD, 3 runs (83 to 188 atoms): 395 to 1,066 s each on 16 vCPUs (AMD EPYC).", "r²SCAN relaxation in our DFT code (188 atoms): 187 s on 60 vCPUs (AMD EPYC).", "r²SCAN single point in our DFT code (188 atoms): 1,207 s on 60 vCPUs (Intel Xeon).", "r²SCAN relaxation in our DFT code, 2 runs (83 to 172 atoms): 123 to 488 s each on 16 vCPUs (AMD EPYC).", "r²SCAN single point in our DFT code (172 atoms): 142 s on 60 vCPUs (Intel Xeon).", "r²SCAN single point in our DFT code (83 atoms): 338 s on 16 vCPUs (Intel Xeon)."]}